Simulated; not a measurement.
{"formula": "Hf3Fe5P4", "space_group": "Pm", "property": "relaxed structure and formation energy", "method": {"name": "r²SCAN", "program": "dft", "known_error": "On magnetic metals in our tests, it missed measured formation enthalpies by 0.08 eV per atom and volumes by 2% on average. Its competing phases and elements may have used any of our builds. Put on one zero, their energies agreed within 0.13 meV per atom in nine of ten, but about one magnetic run in fifty ended in another state."}, "notes": ["A learned potential took the relaxation's first steps, and DFT finished it. No distortion of lower symmetry was looked for, except any that an order of spins or orbitals brings, so the crystal may be unstable against one.", "The values with spin–orbit coupling rest on a further run, with no atom moved and the spins started along c. All the others leave it out.", "The hull is built from a list of measured and predicted phases of these elements, in the same method. Most of those were relaxed by a learned potential and then loosely by DFT, which in a few left the potential's cell as it was.", "In our tests the cohesive energies of 22 transition metals missed by 0.4 eV per atom on average, and a compound carries its elements' errors in proportion.", "The states at the Fermi level are averaged over about 0.1 eV.", "A label such as Hf1 counts that element's sites, in the structure's order.", "The formation energy is relative to hcp Hf, ferromagnetic bcc Fe and black P (measured enthalpies usually start from red P or else from white P, which lies higher).", "Our list of phases has no other structure of this formula, so none was compared.", "r²SCAN puts the magnetic metals Cr, Fe and Co too low in energy beside many of their compounds, so one that has been made can seem unstable, most of all where that element is among its competing phases. In our tests, the formation energies of CoSb, Co₂P, Zr₂Co, HfCo₂, FeGe, FeSi and Cr₃Si lay about 0.1 to 0.2 eV per atom above measured ones, but those of Pt's alloys with Cr or Fe (CrPt₃, FePt, FePt₃ and Fe₃Pt) lay about as far below.", "In square sheets of Fe in tetrahedra, r²SCAN gives moments that are too large, and often a gap. Real crystals with such sheets are mostly metals, with smaller moments or, as in FeSe and LiFeAs, no magnetic order.", "r²SCAN can give a metal moments that are too large, or that the real one lacks, and can choose the wrong order."], "values": {"formation_energy_eV_per_atom": -0.778, "energy_above_hull_meV_per_atom": 46, "cohesive_energy_eV_per_atom": 5.44, "band_gap_eV": 0.0, "states_at_fermi_level_per_eV_per_atom": 0.41, "unenhanced_sommerfeld_coefficient_mJ_per_K2_per_mol_of_atoms": 0.96, "density_g_per_cm3": 9.75, "volume_Å3_per_atom": 13.32, "magnetic_order": "antiferromagnetic", "kind_of_order_is_decided_in_this_method": true, "net_moment_μB_per_formula_unit": 0.0, "formation_energy_with_spin_orbit_eV_per_atom": -0.779, "band_gap_with_spin_orbit_eV": 0.0, "states_at_fermi_level_with_spin_orbit_per_eV_per_atom": 0.41, "dimensions_of_bonding": 3, "is_polar": true, "nearest_neighbours_Å": {"Fe–P": 2.2, "Hf–P": 2.6}, "neighbours": {"Hf1 and Hf3": "5 P at 2.60 to 2.68 Å, 8 Fe at 2.75 to 3.32 Å and 2 Hf at 3.20 to 3.29 Å [more P from 3.29 Å]", "Hf2": "5 P (2 at 2.62, 2 at 2.66 and 1 at 2.73 Å), 6 Fe at 2.80 to 3.06 Å and 4 Hf (2 at 3.20, 1 at 3.26 and 1 at 3.29 Å) [1 more P at 3.47 Å]", "Fe1": "4 P (2 at 2.20, 1 at 2.29 and 1 at 2.31 Å), 4 Fe (2 at 2.70 and 2 at 2.86 Å) and 4 Hf (2 at 2.75, 1 at 2.79 and 1 at 2.80 Å) [FeP₄ tetrahedron, angles 103 to 114°]", "Fe2": "4 P (1 at 2.31, 1 at 2.36 and 2 at 2.40 Å), 4 Fe (2 at 2.60 and 2 at 2.87 Å) and 4 Hf (2 at 2.88, 1 at 2.89 and 1 at 3.06 Å) [FeP₄ tetrahedron, angles 94 to 118°]", "Fe3": "5 P (1 at 2.52, 2 at 2.54 and 2 at 2.61 Å), 6 Fe at 2.76 to 2.87 Å and 4 Hf (2 at 2.98, 1 at 3.22 and 1 at 3.32 Å)", "Fe4": "4 P (1 at 2.38, 2 at 2.39 and 1 at 2.55 Å), 3 Fe (2 at 2.60 and 1 at 2.84 Å) and 5 Hf (2 at 2.86, 2 at 2.89 and 1 at 3.00 Å) [FeP₄ tetrahedron, angles 94 to 119°]", "Fe5": "4 P (2 at 2.25, 1 at 2.28 and 1 at 2.34 Å), 3 Fe (2 at 2.70 and 1 at 2.76 Å) and 5 Hf (1 at 2.76, 2 at 2.82 and 2 at 2.86 Å) [FeP₄ tetrahedron, angles 101 to 117°]", "P1 and P2": "6 Fe at 2.25 to 2.61 Å and 3 Hf at 2.60 to 2.73 Å", "P3": "5 Fe at 2.20 to 2.55 Å and 4 Hf (2 at 2.64 and 2 at 2.66 Å)", "P4": "4 Fe (1 at 2.34, 1 at 2.38 and 2 at 2.40 Å) and 5 Hf (2 at 2.61, 2 at 2.62 and 1 at 2.68 Å)"}, "lowest_mixture_of_other_formulas": [{"formula": "HfFeP", "space_group": "P-62m", "share_of_atoms": 0.625, "formation_energy_eV_per_atom": -0.975, "structure_is_by_analogy": true}, {"formula": "HfFe5P3", "space_group": "P2_1/m", "share_of_atoms": 0.375, "formation_energy_eV_per_atom": -0.572, "structure_is_by_analogy": true}], "energy_above_that_mixture_meV_per_atom": 46}, "structure": {"cell": {"a": 6.18, "b": 3.639, "c": 7.111, "beta": 92.14}, "sites": [["Hf", "1a", 0, 0, 0], ["Hf", "1a", 0.4907, 0, 0.8467], ["Hf", "1b", 0.548, 0.5, 0.4812], ["Fe", "1a", 0.3807, 0, 0.2245], ["Fe", "1a", 0.8869, 0, 0.6022], ["Fe", "1b", 0.0505, 0.5, 0.33], ["Fe", "1b", 0.1589, 0.5, 0.7215], ["Fe", "1b", 0.6712, 0.5, 0.1121], ["P", "1a", 0.2444, 0, 0.5198], ["P", "1a", 0.7509, 0, 0.2873], ["P", "1b", 0.3047, 0.5, 0.0612], ["P", "1b", 0.7892, 0.5, 0.8029]], "relaxed_in": "r²SCAN", "before_relaxation": {"source": "a guess, made by putting other elements into another crystal's structure, and relaxing or resizing it with learned potentials", "space_group": "Pm", "cell": {"a": 6.137, "b": 3.667, "c": 7.004, "beta": 91.44}, "sites": [["Hf", "1a", 0, 0, 0], ["Hf", "1a", 0.4907, 0, 0.8461], ["Hf", "1b", 0.5427, 0.5, 0.4807], ["Fe", "1a", 0.3742, 0, 0.2266], ["Fe", "1a", 0.8811, 0, 0.6033], ["Fe", "1b", 0.0495, 0.5, 0.3277], ["Fe", "1b", 0.1614, 0.5, 0.7239], ["Fe", "1b", 0.667, 0.5, 0.1119], ["P", "1a", 0.2349, 0, 0.5228], ["P", "1a", 0.7462, 0, 0.2869], ["P", "1b", 0.3031, 0.5, 0.0615], ["P", "1b", 0.7898, 0.5, 0.7979]]}}, "notes_on_the_results": {"notes": ["Through its 5 P, Hf1 shares edges with 4 Hf and 8 Fe, and corners with 8 Hf (Hf–P–Hf 134 to 139°) and 8 Fe. Through its 5 P, Hf2 shares edges with 6 Hf and 6 Fe, and corners with 4 Hf (Hf–P–Hf 134 to 139°) and 12 Fe. Through its 5 P, Hf3 shares edges with 4 Hf and 8 Fe, and corners with 4 Hf (Hf–P–Hf 135 to 136°) and 12 Fe. Through its 4 to 5 P, each Fe shares edges with 4 to 5 Hf and 3 to 8 Fe, and corners with 5 to 8 Hf and 8 to 11 Fe (Fe–P–Fe 98 to 140°).", "The relaxed crystal is itself among the listed phases, one built by analogy with a form of Ti₃Fe₅P₄.", "Against the structure on which the magnetic orders were first compared, the lowest one's relaxation shifts atoms by up to 0.06 Å."]}, "run_times": {"relaxation_and_ground_state": ["The learned potential PET-OMat, first guess at the structure, which DFT may not use (12 atoms): 8 s on 4 vCPUs (Intel Xeon).", "r²SCAN single point (12 atoms, 60 k-points, spin-polarised): 12 min on 4 vCPUs (Intel Xeon).", "r²SCAN relaxation, 10 runs (spin-polarised): from 39 s (12 atoms, 240 k-points, 8 steps) to 6.5 min (24 atoms, 120 k-points, 8 steps) on 16 vCPUs, summing to 20 min.", "r²SCAN single point (12 atoms, 280 k-points, light settings): 18 s on 4 vCPUs (AMD EPYC).", "r²SCAN single point, 57 runs (spin-polarised): from 13 s (12 atoms, 240 k-points, light settings) to 5.5 min (24 atoms, 288 k-points) on 16 vCPUs, summing to 54 min.", "r²SCAN single point with band energies (24 atoms, 288 k-points, bands at 218 k-points, spin-polarised): 5.8 min on 16 vCPUs (Intel Xeon).", "r²SCAN single point with density of states (24 atoms, 70 k-points, 560-point k-mesh for the density of states, spin-polarised): 85 s on 16 vCPUs (AMD EPYC).", "r²SCAN+SOC single point with density of states (24 atoms, 70 k-points, 560-point k-mesh for the density of states): 6.1 min on 16 vCPUs (AMD EPYC).", "Together these used 24 vCPU-hours."]}}